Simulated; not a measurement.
{"formula": "Li8Nb2O9", "space_group": "P-1", "property": "point defect", "of": {"defect": "O vacancy", "site": ["O", "2i", 0.4217, 0.364, 0.0563]}, "method": {"name": "DD-RSH-CAM supercell at one k-point, with the atoms held where r²SCAN left them after a search in PBEsol, and corrected for its size", "program": "VASP 6.6.1, with our DFT code for the band gap and the permittivities, and pydefect 0.10.1 for the correction", "known_error": "Seven anion vacancies' levels were 0.2 eV from measured ones on average."}, "notes": ["VASP then ran DD-RSH-CAM on three of the defect's structures and on the perfect cell, with the atoms held. Those are the states that were stable in r²SCAN or might become so, and the hybrid hasn't tested any other charge. The valence-band top is the perfect cell's highest level, moved by r²SCAN's step from its k-point to the true top, and the gap of 6.6 eV is DD-RSH-CAM's by our DFT code. DD-RSH-CAM's share of exact exchange falls from 100% at short range to 27% at long range, which is the inverse of the crystal's electronic permittivity, and is half way between at 0.4 Å. Where a band edge is made of d levels whose shell isn't full, DD-RSH-CAM's gap can be far too wide: by 1 to 3 eV in the monoxides from MnO to NiO (Liu et al., 2020, J. Phys.: Condens. Matter 32, 015502). In our tests it is 0.7 eV too wide in TiO₂, whose shell is empty, and in LiCoO₂, whose cobalt has no moment, it is 6.5 eV where HSE06 gives 4.2.", "The exact exchange is cut off at 7.0 Å, the radius of a sphere of the supercell's volume, but the nearest images lie only 8.8 Å apart. A bond's or an ion's electrons spread over an Å or two, so they partly exchange with their own copies, which lowers the valence band, and can put a level in DD-RSH-CAM too high in the gap by perhaps 0.2 eV.", "The remaining notes are on the crystal's structure and ground state.", "In a wide-gap oxide of Ti, V, Nb, Ta, Mo or W, the gap in r²SCAN is typically 0 to 15% below the measured edge of absorption, by our tests."], "caution": "Some of these results are doubtful; see the notes after them.", "structure": {"cell": {"a": 5.845, "b": 8.763, "c": 15.144, "alpha": 87.15, "beta": 79.16, "gamma": 70.65}, "sites": [["Li", "2i", 0.0216, 0.1257, 0.0429], ["Li", "2i", 0.0672, 0.6216, 0.462], ["Li", "2i", 0.0913, 0.8776, 0.7368], ["Li", "2i", 0.0957, 0.4083, 0.1429], ["Li", "2i", 0.1705, 0.6239, 0.2383], ["Li", "2i", 0.1751, 0.8702, 0.5372], ["Li", "2i", 0.2056, 0.3732, 0.9605], ["Li", "2i", 0.2445, 0.909, 0.3459], ["Li", "2i", 0.2856, 0.6274, 0.0498], ["Li", "2i", 0.2897, 0.3758, 0.7625], ["Li", "2i", 0.3297, 0.1289, 0.4456], ["Li", "2i", 0.3684, 0.8394, 0.1599], ["Li", "2i", 0.416, 0.3789, 0.5235], ["Li", "2i", 0.4395, 0.8771, 0.9781], ["Li", "2i", 0.4496, 0.1246, 0.261], ["Li", "2i", 0.4741, 0.6589, 0.6483], ["Nb", "2i", 0.0065, 0.3735, 0.3498], ["Nb", "2i", 0.1413, 0.1245, 0.8565], ["Nb", "2i", 0.2426, 0.1274, 0.6385], ["Nb", "2i", 0.3924, 0.6237, 0.8553], ["O", "2i", 0.0229, 0.3555, 0.8567], ["O", "2i", 0.0367, 0.1369, 0.5546], ["O", "2i", 0.0422, 0.8739, 0.2523], ["O", "2i", 0.1005, 0.6342, 0.9404], ["O", "2i", 0.1034, 0.3764, 0.6574], ["O", "2i", 0.1302, 0.1431, 0.3436], ["O", "2i", 0.1462, 0.8877, 0.0629], ["O", "2i", 0.193, 0.6235, 0.7494], ["O", "2i", 0.2053, 0.3842, 0.4365], ["O", "2i", 0.2638, 0.8731, 0.8429], ["O", "2i", 0.2775, 0.6142, 0.5593], ["O", "2i", 0.3094, 0.3725, 0.2471], ["O", "2i", 0.3401, 0.113, 0.9437], ["O", "2i", 0.359, 0.8961, 0.643], ["O", "2i", 0.4217, 0.364, 0.0563], ["O", "2i", 0.4238, 0.1251, 0.7506], ["O", "2i", 0.4747, 0.8575, 0.441], ["O", "2i", 0.4882, 0.6059, 0.1558]], "relaxed_in": "r²SCAN", "starting_structure": "a calculated one from the Materials Project"}, "values": {"stable_charges": null, "transition_levels": null}, "ground_state": {"method": "r²SCAN", "program": "our DFT code", "energy_above_hull_meV_per_atom": 0, "magnetic_order": "none"}, "notes_on_the_results": {"notes": ["Charges from +2 to 0 were calculated, in a supercell of 152 atoms whose images lie 8.8 Å apart. There, at one mean-value k-point, away from Γ, VASP relaxed eight defect structures with PBEsol, and then, with r²SCAN, the best at each charge that the defect held. A relaxation stops, often at its first step in the second functional, once it is predicted to gain under 4 meV more in the first or 8 meV in the second, and that gain is counted. One that runs out of steps may have up to 50 meV left. The size correction (after Kumagai and Oba) uses a static permittivity of 18 to 21 by axis. Of three sites it is on the one that is lowest at a charge of +2, by 0.07 and 0.26 eV in PBEsol. Its other charges were started only there, and on another site its levels may differ. Of the 18 sites that O has, only three were calculated.", "Its levels in DD-RSH-CAM aren't settled, since the exact exchange reaches too far for a supercell of this shape.", "Counting from the valence-band top, the study from r²SCAN's energies, in HSE06's gap of 4.9 eV, has (+2/+1) at 3.73 eV; (+1/0) at 4.29 eV. That puts (+2/+1) 1.21 eV and (+1/0) 0.65 eV below HSE06's conduction-band bottom.", "These further numbers aren't settled. By DD-RSH-CAM's own states, at +2, +1 and 0, (+2/+1) lies 1.67 eV below the conduction-band bottom, and (+1/0) lies 1.23 eV below the conduction-band bottom."]}, "run_times": {"this_property": ["Our DFT code, r²SCAN DFPT permittivity and Born charges with their ground state (76 atoms, 16 k-points, further k-points of its own for the field's response): 32 s on 16 vCPUs (AMD EPYC).", "Our DFT code, RPA@r²SCAN dielectric matrix at one q-point with its ground state (76 atoms, 2 k-points, 2,998 empty bands, 100 eV screening cutoff): 10 min on 16 vCPUs (Intel Xeon).", "Our DFT code, DD-RSH-CAM single point (76 atoms, 12 k-points): 4.4 min on 32 vCPUs (Intel Xeon).", "Our DFT code, DD-RSH-CAM's screened stand-in single point with band energies (76 atoms, 12 k-points, bands at 3 k-points): 7.0 min on 32 vCPUs (Intel Xeon).", "Our DFT code, r²SCAN single point (76 atoms, 16 k-points): 25 s on 4 vCPUs (Intel Xeon 6975P-C).", "Our DFT code, HSE06 single point with band energies (76 atoms, 12 k-points, bands at 3 k-points): 5.0 min on 32 vCPUs (Intel Xeon).", "Our DFT code, r²SCAN single point with band energies (76 atoms, 30 k-points, bands at 4 k-points): 11 s on 16 vCPUs (AMD EPYC).", "Our DFT code, r²SCAN DFPT Γ-point phonons, permittivity and Born charges with their ground state (76 atoms, 16 k-points, further k-points of its own for the field's response): 13 s on one H100 GPU.", "pydefect, finite-size charge corrections, 10 runs: 2 to 3 s each on 4 vCPUs, summing to 22 s.", "Its runs, timed or not, include those on the perfect crystal, and the semilocal search for the defect's structures."]}}